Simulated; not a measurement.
{"series": "A molecule parts over two of the surface's atoms (the etchant: HBr; the proton's relay: none; the earlier steps: 1 × HBr on one cation; the atoms to which its halves are drawn: a cation and O)", "what_changes": "the surface and its site", "about": "These values are gathered from the members' own records, and the series may have further members that aren't given here. A pair of members is compared in the methods that have both. The methods disagree on it if two put it in opposite orders, each by more than any stated margin, and it's otherwise too close to tell if one is within that margin. Signs are counted likewise. A percentage is null where the mean size is within the margin. Agreement between methods doesn't show that they're right.", "quantities": [{"quantity": "the adsorption energy, in eV", "methods_and_checks": ["Plane-wave PAW DFT on slabs in the DFT code, with no zero-point terms. A learned potential proposed the structures, r²SCAN+rVV10 converged them, and any other method is a single point on those. This sort of step hasn't been checked against measurements. Where 17 saddles from the same search were set against experiments, mostly for small molecules on silicon and metals, r²SCAN+rVV10's energy from the gas was off by 0.38 eV on average (70% of their mean size), and too low in 16. RPBE has no dispersion term, so can put a state that dispersion binds, as it does a large adsorbed molecule, far too high. The methods' agreement is therefore also counted without it."], "members": [{"member": "bare amorphous HfO₂; Hf and O", "note": "Its own record lists a doubt. It's at Hf84, which its earlier steps chose, so other members may be at other sites of the glass.", "r²SCAN+rVV10": -0.71, "HSE06-D3(BJ)": -0.75, "rev-vdW-DF2": -0.61, "RPBE": -0.08, "ωB97M-V": -0.68}, {"member": "bare monoclinic HfO₂(-111); Hf and O", "note": "Its own record lists a doubt. In its path's product the new halogen also bridges to a second cation, Hf98.", "r²SCAN+rVV10": -0.78, "HSE06-D3(BJ)": -0.81, "rev-vdW-DF2": -0.68, "RPBE": -0.18, "ωB97M-V": -0.65}, {"member": "bare monoclinic HfO₂(001); Hf and O", "note": "Its own record lists a doubt. In its product the new halogen lies nearer to a second cation, Hf82.", "HSE06-D3(BJ)": -0.57, "rev-vdW-DF2": -0.42, "RPBE": 0.07, "ωB97M-V": -0.55}, {"member": "bare monoclinic ZrO₂(-111); Zr and O", "note": "Its own record lists a doubt. Its path starts after some of the surface's atoms have changed their bonds, whose barrier wasn't calculated. In its path's product the new halogen also bridges to a second cation, Zr98.", "r²SCAN+rVV10": -0.73, "HSE06-D3(BJ)": -0.78, "rev-vdW-DF2": -0.64, "RPBE": -0.18, "ωB97M-V": -0.58}, {"member": "bare rutile TiO₂(110); Ti and O", "note": "Its own record lists a doubt. Its path starts after some of the surface's atoms have changed their bonds, whose barrier wasn't calculated.", "r²SCAN+rVV10": -0.67, "HSE06-D3(BJ)": -0.72, "rev-vdW-DF2": -0.55, "RPBE": 0.12, "ωB97M-V": -0.48}, {"member": "bare tetragonal SrTiO₃(001), TiO₂-ended; Ti and O", "note": "Its own record lists a doubt.", "r²SCAN+rVV10": -0.98, "HSE06-D3(BJ)": -1.05, "rev-vdW-DF2": -0.86, "RPBE": -0.35, "ωB97M-V": -0.78}]}, {"quantity": "the reaction energy, in eV", "methods_and_checks": ["Plane-wave PAW DFT on slabs in the DFT code, with no zero-point terms. A learned potential proposed the structures, r²SCAN+rVV10 converged them, and any other method is a single point on those. This sort of step hasn't been checked against measurements. Where 17 saddles from the same search were set against experiments, mostly for small molecules on silicon and metals, r²SCAN+rVV10's energy from the gas was off by 0.38 eV on average (70% of their mean size), and too low in 16. RPBE has no dispersion term, so can put a state that dispersion binds, as it does a large adsorbed molecule, far too high. The methods' agreement is therefore also counted without it."], "members": [{"member": "bare amorphous HfO₂; Hf and O", "note": "Its own record lists a doubt. It's at Hf84, which its earlier steps chose, so other members may be at other sites of the glass. Its path ends as *HfBr–Br + H (on 1 O). It's to the lowest product found, which is at another bond or site than the path. The path's own is +0.04 eV in r²SCAN+rVV10. The lowest product also has Hf71–Br94 formed, and O78–Hf84 parted, which its energy includes.", "r²SCAN+rVV10": -0.56, "HSE06-D3(BJ)": -0.63, "rev-vdW-DF2": -0.38, "RPBE": 0.26, "ωB97M-V": -0.59}, {"member": "bare monoclinic HfO₂(-111); Hf and O", "note": "Other bonds changed too, so its value isn't this step's. In its path's product the new halogen also bridges to a second cation, Hf98."}, {"member": "bare monoclinic HfO₂(001); Hf and O", "note": "Its own record lists a doubt. It ends as *HfBr–Br + H (on 1 O), where Br99 is shared with Hf82. It's to the lowest product found. The first search's product gives -1.23 eV in r²SCAN+rVV10. The lowest product also has Hf83–Br97 formed, which its energy includes. The lowest product found is another form of *HfBr–Br + H (on 1 O). ", "r²SCAN+rVV10": -1.66, "HSE06-D3(BJ)": -1.77, "rev-vdW-DF2": -1.37, "RPBE": -0.68, "ωB97M-V": -1.68}, {"member": "bare monoclinic ZrO₂(-111); Zr and O", "note": "Other bonds changed too, so its value isn't this step's. Its path starts after some of the surface's atoms have changed their bonds, whose barrier wasn't calculated. In its path's product the new halogen also bridges to a second cation, Zr98."}, {"member": "bare rutile TiO₂(110); Ti and O", "note": "Other bonds changed too, so its value isn't this step's. Its path starts after some of the surface's atoms have changed their bonds, whose barrier wasn't calculated."}, {"member": "bare tetragonal SrTiO₃(001), TiO₂-ended; Ti and O", "note": "Other bonds changed too, so its value isn't this step's."}], "agreement": {"margin": 0.03, "all methods but RPBE": {"on_each_member's_sign": {"agree": 2, "disagree": 0}, "on_each_pair's_order": {"agree": 1, "disagree": 0}}, "all methods": {"on_each_member's_sign": {"agree": 1, "disagree": 1}, "on_each_pair's_order": {"agree": 1, "disagree": 0}}, "HSE06-D3(BJ) against r²SCAN+rVV10": {"on_each_member's_sign": {"agree": 2, "disagree": 0}, "on_each_pair's_order": {"agree": 1, "disagree": 0}, "mean_difference": -0.09, "mean_absolute_difference_as_percent_of_the_mean_size": 8.1, "mean_absolute_difference_in_changes_between_members_as_percent_of_their_mean_size": 3.6}, "rev-vdW-DF2 against r²SCAN+rVV10": {"on_each_member's_sign": {"agree": 2, "disagree": 0}, "on_each_pair's_order": {"agree": 1, "disagree": 0}, "mean_difference": 0.235, "mean_absolute_difference_as_percent_of_the_mean_size": 21.2, "mean_absolute_difference_in_changes_between_members_as_percent_of_their_mean_size": 10.0}, "ωB97M-V against r²SCAN+rVV10": {"on_each_member's_sign": {"agree": 2, "disagree": 0}, "on_each_pair's_order": {"agree": 1, "disagree": 0}, "mean_difference": -0.025, "mean_absolute_difference_as_percent_of_the_mean_size": 2.3, "mean_absolute_difference_in_changes_between_members_as_percent_of_their_mean_size": 0.9}, "RPBE against r²SCAN+rVV10": {"on_each_member's_sign": {"agree": 1, "disagree": 1}, "on_each_pair's_order": {"agree": 1, "disagree": 0}, "mean_difference": 0.9, "mean_absolute_difference_as_percent_of_the_mean_size": 81.1, "mean_absolute_difference_in_changes_between_members_as_percent_of_their_mean_size": 14.5}}}]}